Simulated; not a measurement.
{"formula": "Zr3RuRh2", "space_group": "P4/mmm", "property": "orbital make-up of the electronic states", "method": {"name": "r²SCAN, with Löwdin's projections of the states", "program": "our DFT code", "known_error": "In our tests on 61 crystals, our DFT code and VASP agreed within 0.05 eV on a centre and 1 point on a share nine times in ten, but another choice of orbitals often changes a share by 10 to 60% of itself, and typically moves a centre by 0.1 eV, or by 0.3 for an early metal's d and 0.7 for a metal's p."}, "notes": ["Our DFT code projects the states on free atoms' orbitals, made orthogonal by Löwdin's method, and our own script averages over energy, so counts and shares are approximate.", "A shell's centre is the mean energy of the middle 80% of its filled states, over all its element's atoms, and its marks are the means around their 10% and 90% points. Its count includes its share of the bonds, so a formally empty shell has one too.", "Energies are from the Fermi level, and states are counted down to −12 eV, or −17 for Zr 4d. A shell may have gaps between its marks, so its centre is a mean and needn't be a level. Weight in a distant band can pull a mark far out, and the centre too.", "Densities of states are of both spins, and are converged to about 5%, except beside narrow peaks and in dips. Those at the Fermi level are averaged over about 0.1 eV, so beside a steep edge they take in its tail.", "The rest of the states lies in shells that aren't named, such as most elements' outer s, or in no orbital, as between the atoms. Most metals' empty p shells aren't projected on, so their neighbours' counts and shares take in part of that weight."], "values": {"filled_shells": {"Zr 4d": {"electrons_per_atom": 2.9, "centre_eV": -3.1, "lower_mark_eV": -4.7, "upper_mark_eV": -0.7}, "Ru 4d": {"electrons_per_atom": 7.4, "centre_eV": -2.95, "lower_mark_eV": -4.4, "upper_mark_eV": -1.7}, "Rh 4d": {"electrons_per_atom": 8.3, "centre_eV": -3.29, "lower_mark_eV": -4.6, "upper_mark_eV": -1.6}}, "states_at_the_fermi_level_per_eV_per_atom": 0.77, "mean_states_per_eV_per_atom_in_ranges_from_the_fermi_level": {"−1.5 to 0 eV": 0.43, "−0.3 to 0 eV": 0.71, "0 to 0.3 eV": 0.83, "0 to 1.5 eV": 1.22}, "shares_at_the_fermi_level_percent": {"Zr 4d": 45, "Rh 4d": 32, "Ru 4d": 11, "the rest": 12}, "states_at_the_fermi_level_per_eV_per_atom_of_its_element": {"Zr 4d": 0.69, "Ru 4d": 0.51, "Rh 4d": 0.74}}, "structure": {"cell": {"a": 3.269, "c": 9.841}, "sites": [["Zr", "1a", 0, 0, 0], ["Zr", "2g", 0, 0, 0.3346], ["Ru", "1d", 0.5, 0.5, 0.5], ["Rh", "2h", 0.5, 0.5, 0.1672]], "relaxed_in": "r²SCAN", "starting_structure": "a calculated one from the Alexandria database"}, "ground_state": {"method": "r²SCAN", "program": "our DFT code", "energy_above_hull_meV_per_atom": 53, "magnetic_order": "none"}, "notes_on_the_results": {"notes": ["Within 1.5 eV of the Fermi level the density of states, per eV and atom and averaged over about 0.1 eV, is highest (1.44) at +1.30 eV. Within 1.5 eV of the Fermi level it is lowest (0.27) at −0.85 eV."]}, "run_times": {"this_property": ["Our DFT code, r²SCAN single point with density of states (6 atoms, 484 k-points, 2,800-point k-mesh for the density of states): 18 s on 4 vCPUs (AMD EPYC)."]}}